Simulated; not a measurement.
{"material": "amorphous SiO₂/largely crystalline HfO₂ with an oxide layer of 50% Al and 50% Dy", "family": "dipole layers between amorphous silica and largely crystalline hafnia", "design": {"dopant": "Al", "codopant": "Dy", "share": 50}, "added_cations_1e14_per_cm2": {"Al": 3.63, "Dy": 3.63}, "method": "Learned potentials made this structure. NEP89 quenched the two films, and PET-MAD relaxed them, and then, with every mass set to 25 u, melted the middle of the stack at 5000 K, held it at 3200 K for 4.5 ps, cooled it to 1400 K in 9 ps and then to 100 K, and relaxed it. r²SCAN in our DFT code at 500 eV (PAW, Γ point, dipole correction) then relaxed it for up to 12 steps, towards 0.12 eV/Å. Atoms tagged 0 stayed where the potentials put them, and those tagged 2 moved as one body. The undoped stacks' and crystalline oxides' values were calculated beforehand in our DFT code, with the same PAW files. A threshold shift is the vacuum step of a blank, which is the same stack with a layer of HfO₂, less this stack's. The learned potential is poor for open 4f shells, so it melted Y in place of Dy, and only the DFT relaxation tells the two apart. There Dy is trivalent, with its 4f electrons held in the core, so their levels are left out of the gap.", "check_against_measurements": "This method missed its check: for six elements, differences between mean shifts were 0.32 V off, where 0.25 was allowed and predicting no change gives 0.44. That supports a large change's direction, and not its size. The other quantities are unchecked. Measured with Al alone, in other stacks: +40 mV for each 10¹⁴/cm² (Suarez-Segovia et al., IEEE Electron Device Letters), and +0.12 V for 0.56 nm of its oxide (Zheng et al., IEEE Transactions on Electron Devices, 2022). Measured with Dy alone, in other stacks: about −0.25 V from a 1 nm cap, of which an unknown share reached the interface (Van Elshocht et al., Journal of Vacuum Science and Technology B 27, 209, 2009).", "limits": "There is no silicon channel, gate metal or fixed charge, and the layer was put at the interface by hand. The potentials have no explicit long-range electrostatics. PET-MAD's energies favour large dipoles more than r²SCAN's do, so it probably exaggerates differences between layers. The slab's free faces can set its gap. The melt's height is fixed by an assumed volume for each oxide, which the added thickness mostly repeats.", "note": "This is one small glass. Its step scatters from glass to glass by 0.6 to 1.2 V, depending on the layer, so only the mean of many is a prediction. A state's shares are as our DFT code divides it among the atoms, and another division would give other shares.", "caution": "Some of these results are doubtful; see the notes after them.", "zero_of_the_shifts": "The blank only adds HfO₂ to HfO₂, which should shift nothing, yet its vacuum step lies 0.26 ± 0.05 V from that of the stack with no layer, for an unknown cause. So the zero of these shifts is unsure by about that much, and those from the blank were mostly more negative than the measured ones. This layer's mean shift is negative from the blank and positive from the stack with no layer, so the calculation doesn't show which way it moves a threshold.", "threshold_shift_of_all_cells_V": {"mean": -0.203, "standard_error": 0.077, "cells": 127, "mean_from_the_stack_with_no_layer": 0.067}, "r2SCAN": {"vacuum_step_hafnia_less_silica_eV": -0.581, "slab_gap_eV": 4.189, "highest_filled_state_shares": {"O": 0.94, "Si": 0.0, "Hf": 0.01, "Dy": 0.05, "Al": 0.0}, "lowest_empty_state_shares": {"O": 0.39, "Si": 0.0, "Hf": 0.61, "Dy": 0.0, "Al": 0.0}, "threshold_shift_V": -1.046, "largest_force_left_eV_per_angstrom": 0.076, "dopants": {"Al": {"effective_coordination_number": 4.3, "oxygen_bond_angstrom": 1.807, "share_of_its_oxygens_on_Si": 0.33, "share_of_its_oxygens_on_Hf": 0.6}, "Dy": {"effective_coordination_number": 4.76, "oxygen_bond_angstrom": 2.254, "share_of_its_oxygens_on_Si": 0.17, "share_of_its_oxygens_on_Hf": 0.83}}, "Si_O_Si_bridges": 43, "oxygens_on_one_Si": 10, "O_O_bonds": 0}, "structure_from_the_learned_potentials": {"cell_angstrom": [10.5, 10.5, 29.0], "elements": "O O O Si O Si Si Si O O O O O O Si O Si Si O O O O O O Si O Si O O Si Si Si O Si O O O Si Si O O O O O O O O Si O O O Si O Si O O O O O O Si O Si O Si O Si O Si O Si O O O O O O O Hf O O O O O O Hf Hf Hf O Hf O Hf O O Hf O O O O O O O O O O Hf O O Hf O O O O Hf O Hf Hf O O O O Hf O Hf O O Hf O O O Hf Hf O O Hf Hf Hf Hf O Hf Hf O O Hf Dy O Dy O O Dy O O O Al O O O O Al O Al O Dy Al", "tags": "10100011111111100111100011000101010111110011101110101110000000100111000011211211212212221111122212121121122211221111222221211221111121222221222111111111111111111111", "positions_angstrom": [[5.796, 7.7, 11.568], [4.009, 0.845, 5.843], [0.195, 2.358, 12.924], [4.506, 9.771, 5.958], [3.148, 3.468, 6.31], [2.521, 4.906, 6.906], [3.434, 5.0, 9.867], [8.965, 2.986, 9.332], [4.54, 9.702, 12.385], [10.067, 5.894, 11.053], [2.783, 0.714, 13.662], [9.687, 0.068, 11.974], [2.216, 5.758, 10.628], [8.753, 7.916, 12.296], [2.799, 1.23, 15.237], [4.399, 2.02, 8.203], [7.486, 9.611, 6.149], [4.273, 2.1, 9.892], [1.433, 2.258, 15.293], [3.517, 1.104, 10.996], [7.196, 9.938, 11.894], [7.993, 0.663, 6.008], [10.472, 0.589, 6.392], [8.596, 8.468, 5.735], [5.752, 9.314, 11.431], [7.515, 6.188, 10.601], [9.773, 7.464, 6.291], [3.448, 8.718, 5.246], [9.188, 4.302, 8.42], [3.971, 0.726, 12.539], [3.411, 1.947, 6.905], [8.671, 6.334, 11.75], [0.634, 7.739, 5.401], [9.68, 1.736, 11.889], [2.069, 1.305, 7.564], [2.272, 6.818, 15.008], [1.158, 7.155, 12.682], [8.692, 9.358, 11.54], [0.995, 6.68, 11.141], [7.726, 3.503, 10.202], [2.666, 6.396, 6.198], [0.243, 10.16, 8.788], [8.891, 8.928, 9.989], [3.405, 3.435, 10.193], [5.259, 1.509, 13.157], [9.349, 5.873, 6.218], [5.638, 9.787, 9.895], [0.974, 6.51, 14.171], [0.865, 7.986, 10.186], [8.902, 1.745, 8.286], [5.79, 2.041, 10.449], [9.834, 4.478, 6.932], [4.875, 5.513, 10.386], [6.84, 2.861, 11.393], [10.003, 2.382, 10.436], [1.863, 9.152, 7.087], [10.144, 7.732, 7.868], [6.03, 9.548, 5.376], [9.42, 3.087, 6.126], [0.948, 4.583, 7.08], [9.185, 1.55, 6.686], [3.348, 5.159, 8.264], [5.988, 6.648, 10.315], [7.209, 9.273, 7.712], [2.166, 7.961, 5.972], [6.141, 3.837, 12.409], [10.289, 8.668, 9.183], [8.052, 2.002, 12.247], [1.078, 0.036, 7.448], [4.611, 9.432, 7.555], [5.838, 8.989, 8.51], [5.655, 7.423, 8.898], [3.092, 3.612, 13.632], [2.954, 4.395, 19.793], [1.656, 4.335, 23.701], [6.812, 2.777, 15.078], [3.042, 7.932, 19.351], [4.095, 0.826, 23.751], [9.754, 0.428, 18.202], [8.394, 5.603, 13.154], [1.691, 2.589, 21.744], [0.512, 0.766, 20.046], [1.655, 0.835, 23.698], [6.908, 7.83, 23.702], [2.987, 0.605, 19.237], [5.532, 4.33, 22.228], [0.284, 4.332, 22.226], [8.201, 6.078, 23.326], [0.414, 2.295, 17.944], [7.169, 2.684, 19.652], [8.713, 6.327, 18.719], [1.883, 6.122, 19.486], [6.059, 5.699, 18.031], [4.098, 4.328, 23.752], [5.532, 0.828, 22.229], [9.345, 0.831, 23.754], [0.445, 4.203, 20.047], [1.693, 9.58, 21.744], [8.272, 1.0, 19.465], [9.348, 4.33, 23.751], [8.294, 4.346, 20.269], [0.584, 7.759, 20.117], [9.664, 2.583, 21.936], [0.515, 5.778, 18.068], [5.107, 7.535, 15.94], [8.199, 9.578, 23.327], [9.669, 9.583, 21.938], [4.416, 2.578, 21.938], [6.924, 9.853, 19.539], [2.811, 0.178, 16.465], [6.942, 6.081, 21.742], [9.667, 6.081, 21.932], [3.404, 5.957, 17.706], [5.036, 3.49, 14.1], [6.16, 7.861, 19.934], [7.156, 4.049, 16.538], [8.198, 2.58, 23.328], [4.417, 9.577, 21.936], [6.944, 9.575, 21.745], [6.907, 4.332, 23.698], [1.657, 7.829, 23.695], [4.252, 1.038, 17.666], [1.693, 6.077, 21.739], [7.094, 5.932, 19.723], [8.459, 9.244, 18.301], [4.418, 6.078, 21.935], [0.281, 0.834, 22.228], [5.505, 9.904, 18.054], [5.885, 2.67, 17.989], [5.698, 4.287, 20.1], [1.764, 9.484, 19.639], [1.758, 2.544, 19.483], [9.349, 7.828, 23.748], [5.827, 0.971, 20.145], [0.284, 7.829, 22.223], [5.536, 7.828, 22.228], [2.948, 6.077, 23.324], [2.947, 2.58, 23.327], [4.097, 7.827, 23.752], [4.447, 4.284, 18.372], [2.949, 9.577, 23.326], [6.941, 2.579, 21.745], [6.904, 0.829, 23.698], [3.966, 6.026, 15.59], [6.715, 7.227, 14.35], [9.336, 0.979, 16.312], [9.875, 7.609, 17.457], [7.118, 9.282, 14.642], [0.609, 9.422, 17.972], [4.835, 7.765, 18.088], [3.166, 2.749, 17.98], [4.957, 4.323, 16.187], [5.098, 5.638, 14.008], [9.593, 4.717, 18.962], [8.414, 3.564, 18.038], [7.782, 5.777, 15.692], [9.394, 3.753, 15.614], [10.15, 6.872, 15.087], [1.389, 3.314, 13.765], [4.241, 1.906, 15.582], [10.35, 2.425, 16.243], [0.587, 4.91, 13.953], [7.239, 0.771, 14.213], [9.264, 5.261, 14.713]]}, "structure_after_r2SCAN": {"cell_angstrom": [10.5, 10.5, 29.0], "elements": "O O O Si O Si Si Si O O O O O O Si O Si Si O O O O O O Si O Si O O Si Si Si O Si O O O Si Si O O O O O O O O Si O O O Si O Si O O O O O O Si O Si O Si O Si O Si O Si O O O O O O O Hf O O O O O O Hf Hf Hf O Hf O Hf O O Hf O O O O O O O O O O Hf O O Hf O O O O Hf O Hf Hf O O O O Hf O Hf O O Hf O O O Hf Hf O O Hf Hf Hf Hf O Hf Hf O O Hf Dy O Dy O O Dy O O O Al O O O O Al O Al O Dy Al", "tags": "10100011111111100111100011000101010111110011101110101110000000100111000011211211212212221111122212121121122211221111222221211221111121222221222111111111111111111111", "positions_angstrom": [[5.825, 7.675, 11.566], [4.009, 0.845, 5.843], [0.057, 2.368, 12.909], [4.506, 9.771, 5.958], [3.148, 3.468, 6.31], [2.521, 4.906, 6.906], [3.427, 4.98, 9.868], [8.941, 2.99, 9.322], [4.481, 9.638, 12.333], [10.055, 5.894, 10.926], [2.67, 0.644, 13.557], [9.66, 0.047, 11.944], [2.205, 5.744, 10.606], [8.741, 7.876, 12.227], [2.648, 1.198, 15.117], [4.399, 2.02, 8.203], [7.486, 9.611, 6.149], [4.247, 2.068, 9.877], [1.304, 2.249, 15.155], [3.472, 1.046, 10.925], [7.18, 9.907, 11.882], [7.993, 0.663, 6.008], [10.472, 0.589, 6.392], [8.596, 8.468, 5.735], [5.738, 9.297, 11.423], [7.514, 6.188, 10.47], [9.773, 7.464, 6.291], [3.448, 8.718, 5.246], [9.188, 4.302, 8.42], [3.898, 0.663, 12.48], [3.411, 1.947, 6.905], [8.653, 6.314, 11.626], [0.634, 7.739, 5.401], [9.609, 1.71, 11.846], [2.069, 1.305, 7.564], [2.072, 6.925, 14.962], [1.082, 7.183, 12.599], [8.668, 9.333, 11.513], [0.978, 6.676, 11.071], [7.678, 3.486, 10.161], [2.666, 6.396, 6.198], [0.243, 10.16, 8.788], [8.876, 8.926, 9.956], [3.399, 3.415, 10.188], [5.167, 1.468, 13.08], [9.349, 5.873, 6.218], [5.635, 9.776, 9.891], [0.826, 6.56, 14.082], [0.891, 7.995, 10.134], [8.902, 1.745, 8.286], [5.769, 1.978, 10.404], [9.834, 4.478, 6.932], [4.86, 5.51, 10.376], [6.794, 2.82, 11.344], [9.976, 2.381, 10.42], [1.863, 9.152, 7.087], [10.144, 7.732, 7.868], [6.03, 9.548, 5.376], [9.42, 3.087, 6.126], [0.948, 4.583, 7.08], [9.185, 1.55, 6.686], [3.348, 5.159, 8.264], [5.977, 6.633, 10.291], [7.209, 9.273, 7.712], [2.166, 7.961, 5.972], [6.066, 3.809, 12.317], [10.284, 8.673, 9.175], [7.986, 1.952, 12.186], [1.078, 0.036, 7.448], [4.611, 9.432, 7.555], [5.838, 8.989, 8.51], [5.655, 7.423, 8.898], [2.957, 3.587, 13.451], [2.701, 4.462, 19.544], [1.386, 4.387, 23.414], [6.643, 2.774, 14.96], [2.794, 8.002, 19.061], [3.825, 0.878, 23.464], [9.504, 0.475, 17.959], [8.326, 5.521, 12.966], [1.421, 2.64, 21.458], [0.23, 0.798, 19.763], [1.385, 0.887, 23.411], [6.638, 7.881, 23.415], [2.747, 0.677, 19.076], [5.263, 4.381, 21.941], [0.014, 4.383, 21.939], [7.931, 6.13, 23.039], [0.176, 2.295, 17.685], [6.941, 2.748, 19.398], [8.468, 6.378, 18.436], [1.651, 6.185, 19.202], [5.832, 5.746, 17.752], [3.828, 4.38, 23.465], [5.262, 0.879, 21.942], [9.076, 0.882, 23.467], [0.189, 4.24, 19.77], [1.423, 9.631, 21.457], [8.014, 1.051, 19.202], [9.078, 4.382, 23.464], [8.049, 4.421, 20.016], [0.321, 7.816, 19.802], [9.394, 2.634, 21.649], [0.279, 5.813, 17.808], [4.942, 7.558, 15.668], [7.929, 9.629, 23.04], [9.399, 9.635, 21.651], [4.146, 2.629, 21.651], [6.691, 9.898, 19.274], [2.654, 0.16, 16.355], [6.673, 6.132, 21.456], [9.397, 6.132, 21.645], [3.184, 6.007, 17.457], [4.889, 3.446, 13.948], [5.906, 7.909, 19.648], [6.937, 4.113, 16.347], [7.928, 2.632, 23.042], [4.148, 9.628, 21.649], [6.674, 9.626, 21.458], [6.637, 4.384, 23.412], [1.387, 7.88, 23.408], [4.086, 1.092, 17.545], [1.424, 6.128, 21.452], [6.852, 5.997, 19.446], [8.234, 9.294, 18.058], [4.148, 6.129, 21.648], [0.012, 0.885, 21.941], [5.318, 9.929, 17.775], [5.657, 2.729, 17.754], [5.453, 4.354, 19.823], [1.522, 9.543, 19.36], [1.513, 2.591, 19.231], [9.079, 7.88, 23.461], [5.546, 1.023, 19.825], [0.014, 7.881, 21.936], [5.266, 7.879, 21.942], [2.678, 6.129, 23.037], [2.678, 2.631, 23.04], [3.828, 7.879, 23.465], [4.193, 4.34, 18.123], [2.679, 9.628, 23.039], [6.671, 2.63, 21.459], [6.634, 0.88, 23.412], [3.8, 6.058, 15.32], [6.557, 7.252, 14.138], [9.084, 1.018, 15.998], [9.661, 7.673, 17.213], [7.071, 9.259, 14.594], [0.366, 9.503, 17.69], [4.595, 7.827, 17.802], [2.938, 2.787, 17.769], [4.738, 4.348, 15.952], [4.924, 5.645, 13.773], [9.35, 4.783, 18.706], [8.198, 3.589, 17.811], [7.599, 5.805, 15.462], [9.23, 3.774, 15.416], [9.952, 6.905, 14.914], [1.274, 3.344, 13.665], [4.073, 1.9, 15.457], [10.17, 2.436, 15.992], [0.504, 4.95, 13.868], [7.322, 0.766, 14.255], [9.112, 5.277, 14.551]]}, "notes_on_the_results": {"known_limit": "Where our DFT code holds a lanthanide's 4f shell in the core, it uses pslibrary's PAW files with an added f projector. That projector was set by agreement with VASP, so a repeat in VASP isn't wholly independent. "}, "run_times": ["melt and quench of 2 cells with the learned potential PET-MAD, 64 runs (164 atoms): 2,225 to 6,183 s each on 4 vCPUs (AMD EPYC, Intel Xeon).", "r²SCAN relaxation in our DFT code, 128 runs (164 atoms): 113 to 864 s each on 16 vCPUs (AMD EPYC, Intel Xeon).", "HSE06 single point in our DFT code, 4 runs (164 atoms): 510 to 821 s each on 16 vCPUs (AMD EPYC, Intel Xeon)."]}